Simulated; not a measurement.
{"material": "La₀.₅Bi₀.₅Sc₀.₇₅Y₀.₂₅O₃/PbHf₀.₂₅Sn₀.₇₅O₃ on La₀.₅Bi₀.₅Sc₀.₇₅Y₀.₂₅O₃(001)", "family": "junctions of perovskite oxides", "design": {"substrate": "La0.5Bi0.5Sc0.75Y0.25O3", "face": "001", "first": "La0.5Bi0.5Sc0.75Y0.25O3", "second": "PbHf0.25Sn0.75O3"}, "junction": "La₀.₅Bi₀.₅Sc₀.₇₅Y₀.₂₅O₃/PbHf₀.₂₅Sn₀.₇₅O₃ on La₀.₅Bi₀.₅Sc₀.₇₅Y₀.₂₅O₃(001)", "structure": "perovskite", "substrate": "La₀.₅Bi₀.₅Sc₀.₇₅Y₀.₂₅O₃", "face": "(001)", "method": {"program": "dft", "version": "0.2.0 for most permittivities and relaxations of superlattices", "settings": "PAW at 520 eV. Each layer is relaxed in r²SCAN as a strained bulk crystal. Its band edges are those of a dielectric-dependent hybrid, which is PBE0 with its share of exact exchange set once to the inverse of the layer's electronic permittivity in r²SCAN. r²SCAN adds the shifts from a finer k-mesh and from spin–orbit coupling. The potentials at the atoms of an r²SCAN superlattice line up the two layers, whose middles are held while the interfaces relax, and the barriers are the mean of its two interfaces'."}, "check_against_measurements": {"summary": "The barrier for holes was compared with five measured junctions (Schafranek et al., 2011; Treske et al., 2015; Baniecki et al., 2017; Kim et al., 2019; Hoffmann et al., 2026), which are too few for a verdict. Two of the five are photoemission values that their authors think 0.3 and 0.4 eV too small, and two more junctions were left out since laboratories disagree. Its mean error was 0.58 eV in a value, more than the measured values' mean size of 0.34 eV, and 0.43 eV in a change between two junctions, which beats predicting no change (0.73 eV) only through one of the five. Two barriers calculated as 1.1 eV were measured as 0.16 and 0.30 eV, and one calculated as −0.54 eV as 0.15 eV. HSE06, which hadn't been chosen beforehand, did better on the same five, with 0.37 eV in a value and 0.16 eV in a change. The barrier for electrons did worse than predicting no change, with a mean error of 1.2 eV on six junctions, whose values were derived from valence offsets and gaps, or from tunnelling fits that their authors call underestimates (Kim et al., 2017 and 2019; Cho et al., 2021). Alloys and the gaps are unchecked.", "properties": {"barrier for holes": {"bar": "missed, with too few cases, an error in a change of 0.43 eV, against a bar of 0.35 and 0.73 for predicting no change, and an error in a value of 0.58 eV, against a bar of 0.17", "least_change_taken_as_resolved": "0.75 eV"}}, "failed": {"barrier for electrons": "an error in a change of 0.83 eV, against a bar of 0.13 and 0.27 for predicting no change"}}, "warnings": "An alloy is one small ordered cell, the interfaces are undoped, and the atoms don't vibrate. Whether a layer could be grown, or would relax its strain, separate or take another structure, is untested. Each bulk layer keeps a centre of inversion, so a ferroelectric is calculated unpolarised. The superlattice's free planes can polarise. In five junctions with a titanate, barring their moves in the plane changed the r²SCAN line-up by up to 0.05 eV. Relaxed in the DFT code's r²SCAN, eleven alloys' lattice constants lay from 0.1% below to 0.8% above the interpolated ones, so an alloy's strains can be out by that much. Two B cations in equal amounts are in rock-salt order, whose gap may be far from a random alloy's. The layers share an AO plane at one interface and a BO₂ plane at the other, and the barriers are the mean of the two. Those planes leave no charge even where the cations' valences differ, so any electron gas is left out.", "definitions": "The barrier for electrons is the second layer's conduction edge less the first's, and that for holes is the first's valence edge less the second's. Of the four methods, the last is the result, and the only one that the check against measurements speaks of. The substrate only sets the lattice in the plane. Strain is positive under tension, against a lattice that in an alloy is interpolated linearly between calculated ones.", "barriers_from_the_first_layer_into_the_second_eV": {"r²SCAN": {"electrons": -0.504, "holes": 0.157}, "HSE06": {"electrons": -0.613, "holes": 0.216}, "dielectric-dependent hybrid": {"electrons": -0.651, "holes": 0.131}, "that hybrid with spin–orbit coupling": {"electrons": -0.304, "holes": 0.145}}, "calculated_alignment": "staggered (type II)", "layers": [{"material": "La₀.₅Bi₀.₅Sc₀.₇₅Y₀.₂₅O₃", "is_an_ordered_model_of_an_alloy": true, "strains_along_the_cell_vectors_in_the_plane_percent": [0.0, 0.0], "principal_strains_in_the_plane_percent": [0.0, 0.0], "strain_along_the_growth_percent": 0.24, "mean_bonds_A": {"Sc–O": 2.128, "Y–O": 2.236}, "mean_B_O_B_angles_degrees": {"in the plane": 143.7, "across the plane": 143.3}, "electronic_permittivity_r2scan": 5.18, "share_of_exact_exchange": 0.193, "orbitals_of_the_edges_r2scan": {"valence": {"O 2p": 0.805, "La 5d": 0.01, "La 4f": 0.011, "Bi 6s": 0.153, "Bi 6p": 0.015}, "conduction": {"O 2s": 0.053, "O 2p": 0.144, "Sc 3d": 0.198, "Y 4d": 0.06, "La 5d": 0.015, "La 4f": 0.031, "Bi 6s": 0.005, "Bi 6p": 0.482}}, "gap_eV": {"r²SCAN": 3.468, "HSE06": 4.213, "dielectric-dependent hybrid": 4.501, "that hybrid with spin–orbit coupling": 3.888}, "structure_before_relaxing_A": {"symbols": ["O", "O", "O", "O", "O", "O", "O", "O", "O", "O", "O", "O", "Sc", "Sc", "Sc", "Y", "La", "Bi", "La", "Bi"], "cell": [[5.783, 0.0, 0.0], [0.0, 5.783, 0.0], [0.0, 0.0, 8.178]], "positions": [[1.301175, 1.590325, -0.20446], [4.192675, 1.301175, 0.20446], [1.590325, 4.481825, -0.20446], [4.481825, 4.192675, 0.20446], [0.289136, 0.0, 2.0445], [2.602364, 2.8915, 2.0445], [1.301175, 1.590325, 4.29346], [4.192675, 1.301175, 3.88454], [1.590325, 4.481825, 4.29346], [4.481825, 4.192675, 3.88454], [-0.289136, 0.0, 6.1335], [3.180636, 2.8915, 6.1335], [0.0, 0.0, 0.0], [2.8915, 2.8915, 0.0], [0.0, 0.0, 4.089], [2.8915, 2.8915, 4.089], [2.8915, 0.0, 2.0445], [0.0, 2.8915, 2.0445], [2.8915, 0.0, 6.1335], [0.0, 2.8915, 6.1335]]}, "structure_after_relaxing_A": {"symbols": ["O", "O", "O", "O", "O", "O", "O", "O", "O", "O", "O", "O", "Sc", "Sc", "Sc", "Y", "La", "Bi", "La", "Bi"], "cell": [[5.783, 0.0, 0.0], [0.0, 5.783, 0.0], [0.000733, -0.07074, 8.19749]], "positions": [[1.154359, 1.670397, 7.69722], [4.004386, 1.126744, 0.378286], [1.779347, 4.585516, 7.819204], [4.629374, 4.041863, 0.50027], [0.587853, 0.203391, 2.033588], [2.186021, 3.072836, 1.972886], [1.043733, 1.716076, 4.676653], [3.991286, 0.977122, 3.72092], [1.792447, 4.735139, 4.47657], [4.74, 3.996184, 3.520836], [5.19588, -0.274131, 6.163902], [3.597712, 2.639425, 6.224604], [-0.0, 0.0, 0.0], [2.8915, 2.8915, 0.0], [0.000367, -0.03537, 4.098745], [2.891867, 2.85613, 4.098745], [2.920722, -0.246026, 2.015235], [-0.061693, 2.692544, 1.979754], [2.863011, 0.175286, 6.182255], [0.062426, 3.019717, 6.217735]]}}, {"material": "PbHf₀.₂₅Sn₀.₇₅O₃", "is_an_ordered_model_of_an_alloy": true, "strains_along_the_cell_vectors_in_the_plane_percent": [0.17, 0.17], "principal_strains_in_the_plane_percent": [0.17, 0.17], "strain_along_the_growth_percent": -0.41, "mean_bonds_A": {"Hf–O": 2.079, "Sn–O": 2.068}, "mean_B_O_B_angles_degrees": {"in the plane": 161.1, "across the plane": 159.6}, "electronic_permittivity_r2scan": 5.58, "share_of_exact_exchange": 0.179, "orbitals_of_the_edges_r2scan": {"valence": {"O 2p": 0.768, "Pb 6s": 0.22}, "conduction": {"O 2s": 0.154, "O 2p": 0.22, "Hf 5d": 0.02, "Sn 5s": 0.232, "Pb 6s": 0.014, "Pb 6p": 0.354}}, "gap_eV": {"r²SCAN": 3.121, "HSE06": 3.815, "dielectric-dependent hybrid": 3.981, "that hybrid with spin–orbit coupling": 3.729}, "structure_before_relaxing_A": {"symbols": ["O", "O", "O", "O", "O", "O", "O", "O", "O", "O", "O", "O", "Hf", "Sn", "Sn", "Sn", "Pb", "Pb", "Pb", "Pb"], "cell": [[5.783, 0.0, 0.0], [0.0, 5.783, 0.0], [0.0, 0.0, 8.155527]], "positions": [[1.301175, 1.590325, -0.203895], [4.192675, 1.301175, 0.203895], [1.590325, 4.481825, -0.203895], [4.481825, 4.192675, 0.203895], [0.289141, 0.0, 2.038882], [2.602359, 2.8915, 2.038882], [1.301175, 1.590325, 4.281658], [4.192675, 1.301175, 3.873869], [1.590325, 4.481825, 4.281658], [4.481825, 4.192675, 3.873869], [-0.289141, 0.0, 6.116645], [3.180641, 2.8915, 6.116645], [0.0, 0.0, 0.0], [2.8915, 2.8915, 0.0], [0.0, 0.0, 4.077763], [2.8915, 2.8915, 4.077763], [2.8915, 0.0, 2.038882], [0.0, 2.8915, 2.038882], [2.8915, 0.0, 6.116645], [0.0, 2.8915, 6.116645]]}, "structure_after_relaxing_A": {"symbols": ["O", "O", "O", "O", "O", "O", "O", "O", "O", "O", "O", "O", "Hf", "Sn", "Sn", "Sn", "Pb", "Pb", "Pb", "Pb"], "cell": [[5.783, 0.0, 0.0], [0.0, 5.783, 0.0], [-0.001965, 0.020933, 8.130781]], "positions": [[1.346111, 1.578625, 7.858119], [4.219043, 1.344645, 0.274861], [1.561993, 4.459288, 7.85592], [4.434925, 4.225307, 0.272663], [0.338941, 0.021183, 2.050543], [2.500484, 2.944655, 2.045268], [1.300491, 1.601868, 4.365055], [4.186596, 1.311712, 3.758456], [1.59444, 4.492221, 4.372325], [4.480544, 4.202065, 3.765726], [5.442095, -0.00025, 6.080239], [3.280551, 2.859278, 6.085513], [0.0, 0.0, 0.0], [2.8915, 2.8915, 0.0], [-0.000982, 0.010466, 4.065391], [2.890518, 2.901966, 4.065391], [2.948739, -0.067074, 2.03842], [-0.048299, 2.841032, 2.040916], [2.832296, 0.088007, 6.092361], [0.046335, 2.962901, 6.089866]]}}], "superlattice": {"thicknesses_A": {"La₀.₅Bi₀.₅Sc₀.₇₅Y₀.₂₅O₃": 22.5, "PbHf₀.₂₅Sn₀.₇₅O₃": 26.4}, "atoms_held": [1, 3, 6, 8, 11, 14, 17, 20, 23, 26, 29, 31, 34, 36, 39, 42, 45, 48, 51, 53, 56, 59, 63, 66, 70, 73, 76, 79, 82, 85, 89, 92, 95, 98, 102, 105, 108, 111, 115, 118], "structure_before_relaxing_A": {"symbols": ["O", "O", "O", "O", "O", "O", "O", "O", "O", "O", "O", "O", "O", "O", "O", "O", "O", "O", "O", "O", "O", "O", "O", "O", "O", "O", "O", "O", "O", "O", "O", "O", "O", "Sc", "Sc", "Sc", "Sc", "Sc", "Sc", "Sc", "Sc", "Y", "Y", "Y", "La", "La", "La", "Bi", "Bi", "Bi", "La", "La", "Bi", "Bi", "Bi", "O", "O", "O", "O", "O", "O", "O", "O", "O", "O", "O", "O", "O", "O", "O", "O", "O", "O", "O", "O", "O", "O", "O", "O", "O", "O", "O", "O", "O", "O", "O", "O", "O", "O", "O", "O", "O", "O", "O", "Hf", "Hf", "Hf", "Sn", "Sn", "Sn", "Sn", "Sn", "Sn", "Sn", "Sn", "Sn", "Sn", "Pb", "Pb", "Pb", "Pb", "Pb", "Pb", "Pb", "Pb", "Pb", "Pb", "Pb", "Pb", "Pb"], "cell": [[5.783, 0.0, 0.0], [0.0, 5.783, 0.0], [-0.00437, -0.126503, 48.968136]], "positions": [[1.149255, 1.614634, 48.467866], [1.154359, 1.670397, 7.69722], [1.155092, 1.599657, 15.89471], [4.005119, 1.056004, 8.575776], [4.005852, 0.985264, 16.773266], [1.774243, 4.529753, 48.58985], [1.779347, 4.585516, 7.819204], [1.78008, 4.514776, 16.016694], [4.630107, 3.971123, 8.69776], [4.63084, 3.900383, 16.89525], [0.587853, 0.203391, 2.033588], [0.588586, 0.132651, 10.231078], [0.589319, 0.061911, 18.428568], [2.186021, 3.072836, 1.972886], [2.186754, 3.002096, 10.170376], [2.187487, 2.931356, 18.367866], [1.043733, 1.716076, 4.676653], [1.044466, 1.645336, 12.874143], [1.045199, 1.574596, 21.071633], [3.991286, 0.977122, 3.72092], [3.992019, 0.906382, 11.91841], [3.992752, 0.835642, 20.1159], [1.792447, 4.735139, 4.47657], [1.79318, 4.664399, 12.67406], [1.793913, 4.593659, 20.87155], [4.74, 3.996184, 3.520836], [4.740733, 3.925444, 11.718326], [4.741466, 3.854704, 19.915816], [5.19588, 5.508869, 6.163902], [5.196613, 5.438129, 14.361392], [3.597712, 2.639425, 6.224604], [3.598445, 2.568685, 14.422094], [3.599178, 2.497945, 22.619584], [-0.0, -0.0, 0.0], [0.000733, 5.71226, 8.19749], [0.001466, 5.64152, 16.39498], [2.892233, 2.82076, 8.19749], [2.892966, 2.75002, 16.39498], [0.000367, 5.74763, 4.098745], [0.0011, 5.67689, 12.296235], [0.001833, 5.60615, 20.493725], [2.891867, 2.85613, 4.098745], [2.8926, 2.78539, 12.296235], [2.893333, 2.71465, 20.493725], [2.920722, 5.536974, 2.015235], [2.921455, 5.466234, 10.212725], [2.922188, 5.395494, 18.410215], [5.721307, 2.692544, 1.979754], [5.72204, 2.621804, 10.177244], [5.722773, 2.551064, 18.374734], [2.863011, 0.175286, 6.182255], [2.863744, 0.104546, 14.379745], [0.062426, 3.019717, 6.217735], [0.063159, 2.948977, 14.415225], [0.063892, 2.878237, 22.612715], [1.3496, 1.36839, 24.303131], [1.347635, 1.389323, 32.433912], [1.34567, 1.410256, 40.564693], [4.220567, 1.155343, 24.850654], [4.218602, 1.176276, 32.981435], [4.216637, 1.197209, 41.112216], [4.219043, 1.344645, 0.274861], [1.565482, 4.249053, 24.300932], [1.563517, 4.269986, 32.431713], [1.561552, 4.290919, 40.562494], [4.436449, 4.036005, 24.848456], [4.434484, 4.056938, 32.979237], [4.432519, 4.077871, 41.110018], [4.434925, 4.225307, 0.272663], [0.340465, 5.614881, 26.626336], [0.3385, 5.635814, 34.757117], [0.336535, 5.656747, 42.887898], [2.502008, 2.755353, 26.621061], [2.500043, 2.776286, 34.751842], [2.498078, 2.797219, 42.882623], [1.302015, 1.412566, 28.940848], [1.30005, 1.433499, 37.071629], [1.298085, 1.454432, 45.20241], [4.18812, 1.12241, 28.334249], [4.186155, 1.143343, 36.46503], [4.18419, 1.164276, 44.595811], [1.595964, 4.302919, 28.948118], [1.593999, 4.323852, 37.078899], [1.592034, 4.344785, 45.20968], [4.482068, 4.012763, 28.341519], [4.480103, 4.033696, 36.4723], [4.478138, 4.054629, 44.603081], [5.445584, 5.572515, 22.525251], [5.443619, 5.593448, 30.656032], [5.441654, 5.614381, 38.786813], [5.439689, 5.635314, 46.917594], [3.282075, 2.669976, 30.661306], [3.28011, 2.690909, 38.792087], [3.278145, 2.711842, 46.922868], [0.001524, 5.593698, 24.575793], [-0.000441, 5.614631, 32.706574], [-0.002406, 5.635564, 40.837355], [2.893024, 2.702198, 24.575793], [2.891059, 2.723131, 32.706574], [2.889094, 2.744064, 40.837355], [2.8915, 2.8915, -0.0], [0.000542, 5.604164, 28.641184], [-0.001423, 5.625097, 36.771965], [-0.003388, 5.64603, 44.902746], [2.892042, 2.712664, 28.641184], [2.890077, 2.733597, 36.771965], [2.888112, 2.75453, 44.902746], [2.950263, 5.526624, 26.614213], [2.948298, 5.547557, 34.744994], [2.946333, 5.56849, 42.875775], [5.736225, 2.65173, 26.616709], [5.73426, 2.672663, 34.74749], [5.732295, 2.693596, 42.878271], [2.835785, 5.660772, 22.537373], [2.83382, 5.681705, 30.668154], [2.831855, -0.080362, 38.798935], [2.82989, -0.059429, 46.929716], [0.047859, 2.773599, 30.665659], [0.045894, 2.794532, 38.79644], [0.043929, 2.815465, 46.927221]]}, "structure_after_relaxing_A": {"symbols": ["O", "O", "O", "O", "O", "O", "O", "O", "O", "O", "O", "O", "O", "O", "O", "O", "O", "O", "O", "O", "O", "O", "O", "O", "O", "O", "O", "O", "O", "O", "O", "O", "O", "Sc", "Sc", "Sc", "Sc", "Sc", "Sc", "Sc", "Sc", "Y", "Y", "Y", "La", "La", "La", "Bi", "Bi", "Bi", "La", "La", "Bi", "Bi", "Bi", "O", "O", "O", "O", "O", "O", "O", "O", "O", "O", "O", "O", "O", "O", "O", "O", "O", "O", "O", "O", "O", "O", "O", "O", "O", "O", "O", "O", "O", "O", "O", "O", "O", "O", "O", "O", "O", "O", "O", "Hf", "Hf", "Hf", "Sn", "Sn", "Sn", "Sn", "Sn", "Sn", "Sn", "Sn", "Sn", "Sn", "Pb", "Pb", "Pb", "Pb", "Pb", "Pb", "Pb", "Pb", "Pb", "Pb", "Pb", "Pb", "Pb"], "cell": [[5.783, 0.0, 0.0], [0.0, 5.783, 0.0], [-0.00437, -0.126503, 48.968136]], "positions": [[1.140957, 1.652827, 48.782639], [1.154359, 1.670397, 7.69722], [1.128209, 1.608601, 15.902147], [4.005119, 1.056004, 8.575776], [3.978405, 0.980828, 16.732514], [1.749012, 4.509266, 48.775776], [1.779347, 4.585516, 7.819204], [1.744235, 4.517911, 16.020114], [4.630107, 3.971123, 8.69776], [4.526032, 3.978327, 16.928467], [0.540144, 0.279152, 2.055062], [0.588586, 0.132651, 10.231078], [0.558381, 0.136838, 18.394354], [2.275165, 3.012255, 1.981534], [2.186754, 3.002096, 10.170376], [2.217742, 2.900832, 18.376091], [1.052463, 1.724235, 4.681642], [1.044466, 1.645336, 12.874143], [0.863729, 1.734723, 20.698674], [4.023261, 1.014068, 3.704881], [3.992019, 0.906382, 11.91841], [4.040359, 0.883783, 19.939988], [1.816175, 4.768813, 4.422886], [1.79318, 4.664399, 12.67406], [1.737179, 4.574756, 20.791823], [4.689727, 4.05743, 3.535576], [4.740733, 3.925444, 11.718326], [4.79889, 3.810864, 20.278634], [5.196931, 5.539746, 6.175309], [5.196613, 5.438129, 14.361392], [3.603051, 2.624109, 6.235213], [3.598445, 2.568685, 14.422094], [3.479126, 2.880478, 22.635221], [0.026005, -0.07647, -0.008616], [0.000733, 5.71226, 8.19749], [-0.047561, 5.618402, 16.353457], [2.892233, 2.82076, 8.19749], [2.916963, 2.757905, 16.392964], [-0.021451, 5.714914, 4.126445], [0.0011, 5.67689, 12.296235], [0.004029, 5.671355, 20.442522], [2.927233, 2.874564, 4.112385], [2.8926, 2.78539, 12.296235], [2.856592, 2.641987, 20.507051], [2.943392, 5.539543, 2.064306], [2.921455, 5.466234, 10.212725], [2.906105, 5.376841, 18.323875], [5.769706, 2.519055, 1.90469], [5.72204, 2.621804, 10.177244], [5.819497, 2.392656, 18.502018], [2.85815, 0.17588, 6.181472], [2.863744, 0.104546, 14.379745], [0.06698, 2.986831, 6.212163], [0.063159, 2.948977, 14.415225], [-0.086747, 3.172413, 22.313416], [1.401825, 1.424346, 24.282919], [1.347635, 1.389323, 32.433912], [1.397555, 1.37386, 40.557465], [4.280904, 1.233541, 24.907241], [4.218602, 1.176276, 32.981435], [4.310968, 1.306094, 41.111214], [4.125467, 1.306353, 0.44657], [1.615553, 4.317223, 24.259521], [1.563517, 4.269986, 32.431713], [1.513469, 4.258034, 40.553594], [4.465712, 4.122627, 24.955468], [4.434484, 4.056938, 32.979237], [4.346645, 4.17772, 41.103644], [4.489111, 4.146247, 0.429729], [0.38945, 5.58956, 26.645085], [0.3385, 5.635814, 34.757117], [0.321227, 5.725138, 42.886286], [2.519368, 2.833531, 26.644255], [2.500043, 2.776286, 34.751842], [2.515742, 2.899067, 42.869283], [1.397732, 1.368535, 28.990897], [1.30005, 1.433499, 37.071629], [1.342463, 1.436355, 45.160202], [4.280437, 1.223392, 28.328109], [4.186155, 1.143343, 36.46503], [4.30991, 1.313315, 44.586244], [1.547809, 4.26319, 28.993442], [1.593999, 4.323852, 37.078899], [1.564141, 4.331968, 45.175695], [4.430496, 4.119846, 28.335598], [4.480103, 4.033696, 36.4723], [4.351138, 4.190061, 44.592019], [5.424901, 5.416523, 22.554494], [5.453941, 5.610843, 30.664098], [5.441654, 5.614381, 38.786813], [5.485724, 5.812535, 46.91637], [3.299715, 2.71412, 30.672692], [3.28011, 2.690909, 38.792087], [3.210735, 2.902417, 46.93635], [0.045335, 5.720242, 24.618355], [-0.000441, 5.614631, 32.706574], [-0.003635, 5.637762, 40.834286], [2.925681, 2.752378, 24.625647], [2.891059, 2.723131, 32.706574], [2.887482, 2.748153, 40.828331], [2.869173, 2.881895, -0.005638], [0.028652, 5.647175, 28.656207], [-0.001423, 5.625097, 36.771965], [-0.006427, 5.630613, 44.901076], [2.90841, 2.735249, 28.659859], [2.890077, 2.733597, 36.771965], [2.882828, 2.740708, 44.884455], [3.016376, 5.555809, 26.643531], [2.948298, 5.547557, 34.744994], [2.94105, 5.457338, 42.872292], [5.730454, 2.804384, 26.631966], [5.73426, 2.672663, 34.74749], [5.705019, 2.597456, 42.872324], [2.826896, 5.588138, 22.592054], [2.8332, 5.661049, 30.678278], [2.831855, -0.080362, 38.798935], [2.834855, -0.306148, 46.893462], [0.069369, 2.777102, 30.67551], [0.045894, 2.794532, 38.79644], [0.023904, 2.543693, 46.886367]]}}, "run_times": ["r²SCAN relaxation of a strained layer in the DFT code, 4 runs (20 atoms): 110 to 143 s each on 16 vCPUs (Intel Xeon).", "r²SCAN bands and permittivity of a strained layer in the DFT code, 2 runs (20 atoms): 165 to 236 s each on 16 vCPUs (Intel Xeon).", "r²SCAN, HSE06, dielectric-dependent hybrid and spin–orbit levels of a strained layer in the DFT code, 2 runs (20 atoms): 242 to 251 s each on 16 vCPUs (Intel Xeon).", "r²SCAN relaxation of the superlattice (120 atoms): 412 s on 16 vCPUs (Intel Xeon)."]}